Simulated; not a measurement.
{"material": "amorphous SiO₂/largely crystalline HfO₂ with an oxide layer of 75% Ba and 25% Y", "family": "dipole layers between amorphous silica and largely crystalline hafnia", "design": {"dopant": "Ba", "codopant": "Y", "share": 25}, "added_cations_1e14_per_cm2": {"Ba": 5.44, "Y": 1.81}, "method": "Learned potentials made this structure. NEP89 quenched the two films, and PET-MAD relaxed them, and then, with every mass set to 25 u, melted the middle of the stack at 5000 K, held it at 3200 K for 4.5 ps, cooled it to 1400 K in 9 ps and then to 100 K, and relaxed it. r²SCAN at 500 eV (PAW, Γ point, dipole correction) then relaxed it for up to 12 steps, towards 0.12 eV/Å. Atoms tagged 0 stayed where the potentials put them, and those tagged 2 moved as one body. The undoped stacks' and crystalline oxides' values were calculated beforehand in the DFT code, with the same PAW files. A threshold shift is the vacuum step of a blank, which is the same stack with a layer of HfO₂, less this stack's.", "check_against_measurements": "This method missed its check: for six elements, differences between mean shifts were 0.32 V off, where 0.25 was allowed and predicting no change gives 0.44. That supports a large change's direction, and not its size. The other quantities are unchecked. No measured shift was compared for Ba. Measured with Y alone, in other stacks: −0.14 V for 0.1 nm of its oxide, and −0.22 V for 0.7 nm (Zheng et al., IEEE Transactions on Electron Devices, 2022).", "limits": "There is no silicon channel, gate metal or fixed charge, and the layer was put at the interface by hand. The potentials have no explicit long-range electrostatics. PET-MAD's energies favour large dipoles more than r²SCAN's do, so it probably exaggerates differences between layers. The slab's free faces can set its gap. The melt's height is fixed by an assumed volume for each oxide, which the added thickness mostly repeats.", "note": "This is one small glass. Its step scatters from glass to glass by 0.6 to 1.2 V, depending on the layer, so only the mean of many is a prediction. A state's shares are as the DFT code divides it among the atoms, and another division would give other shares.", "zero_of_the_shifts": "The blank only adds HfO₂ to HfO₂, which should shift nothing, yet its vacuum step lies 0.26 ± 0.05 V from that of the stack with no layer, for an unknown cause. So the zero of these shifts is unsure by about that much, and those from the blank were mostly more negative than the measured ones.", "threshold_shift_of_all_cells_V": {"mean": -1.22, "standard_error": 0.086, "cells": 128, "mean_from_the_stack_with_no_layer": -0.955}, "r2SCAN": {"vacuum_step_hafnia_less_silica_eV": 0.56, "slab_gap_eV": 3.245, "highest_filled_state_shares": {"Si": 0.0, "O": 0.96, "Hf": 0.04, "Ba": 0.0, "Y": 0.0}, "lowest_empty_state_shares": {"Si": 0.12, "O": 0.64, "Hf": 0.0, "Ba": 0.12, "Y": 0.12}, "threshold_shift_V": -2.493, "largest_force_left_eV_per_angstrom": 0.558, "dopants": {"Ba": {"effective_coordination_number": 6.04, "oxygen_bond_angstrom": 2.76, "share_of_its_oxygens_on_Si": 0.68, "share_of_its_oxygens_on_Hf": 0.42}, "Y": {"effective_coordination_number": 4.26, "oxygen_bond_angstrom": 2.191, "share_of_its_oxygens_on_Si": 0.44, "share_of_its_oxygens_on_Hf": 0.56}}, "Si_O_Si_bridges": 41, "oxygens_on_one_Si": 14, "O_O_bonds": 0}, "structure_from_the_learned_potentials": {"cell_angstrom": [10.5, 10.5, 30.0], "elements": "Si O O O O Si Si O O O Si O Si O O Si Si O Si Si O O O O O O O Si O O Si O O O O O O O Si O Si Si O O Si O Si O O O O Si O O O O Si O O O Si O O Si O O Si O O Si Si Si O Hf Hf O O O O O O O O Hf O Hf O O O O O Hf O Hf O Hf O O O O O Hf Hf O O Hf Hf O O O O O Hf Hf O O O O Hf Hf O O O O Hf Hf O O O O Hf Hf O O Hf Hf O Hf Hf O O O Hf O O O Ba Ba O Y O Ba Ba O O O Ba O Y Ba O", "tags": "00000101101101110010101010110010110000110110010101101101111000011010010022122212111111222121212112212111221211122211112212211211122222211221221111111111111111111", "positions_angstrom": [[2.89, 8.423, 5.999], [7.888, 6.806, 6.347], [8.286, 2.009, 7.325], [9.665, 8.575, 5.851], [4.387, 8.602, 5.423], [7.598, 5.257, 15.112], [6.776, 9.222, 8.88], [4.213, 3.408, 10.015], [10.453, 4.516, 13.106], [8.072, 8.752, 8.016], [9.079, 1.283, 12.648], [8.906, 4.472, 11.02], [1.938, 3.24, 7.066], [7.73, 0.442, 12.267], [5.954, 5.102, 15.101], [8.288, 5.613, 10.038], [1.843, 8.073, 8.54], [3.144, 2.26, 6.586], [6.708, 7.108, 11.044], [1.388, 6.0, 6.54], [7.184, 0.042, 9.708], [4.971, 0.527, 5.833], [0.635, 10.137, 10.699], [1.742, 9.541, 5.641], [6.633, 5.594, 10.283], [8.966, 5.626, 8.535], [8.399, 7.059, 10.859], [2.206, 5.27, 15.688], [0.643, 9.047, 7.998], [0.4, 2.81, 6.761], [0.459, 1.17, 10.29], [2.182, 4.626, 6.303], [2.793, 10.021, 12.186], [8.1, 6.678, 15.722], [7.006, 9.18, 5.588], [5.868, 2.868, 6.278], [1.496, 6.551, 8.072], [10.315, 5.756, 6.243], [1.661, 9.129, 11.437], [6.188, 8.187, 9.96], [8.16, 8.385, 6.422], [6.608, 0.597, 11.108], [6.286, 2.168, 10.768], [10.125, 0.452, 6.371], [8.85, 5.644, 6.912], [1.887, 1.934, 10.574], [0.329, 9.528, 6.461], [2.133, 8.153, 10.148], [4.987, 1.571, 8.337], [8.085, 3.889, 15.836], [0.948, 8.148, 12.484], [9.874, 1.693, 7.343], [9.918, 1.806, 11.345], [5.267, 10.39, 11.592], [2.157, 7.042, 5.563], [5.947, 7.073, 12.422], [4.176, 0.231, 12.792], [2.319, 4.464, 11.249], [10.016, 0.576, 13.694], [5.635, 9.435, 7.753], [4.702, 1.822, 6.744], [6.578, 3.609, 8.639], [3.113, 8.473, 7.616], [8.954, 4.225, 12.657], [2.347, 5.828, 14.132], [1.97, 3.516, 8.65], [2.579, 3.358, 10.123], [10.328, 1.296, 8.827], [8.047, 4.34, 6.447], [5.519, 2.665, 9.421], [7.188, 3.207, 7.169], [5.518, 9.542, 6.14], [3.417, 2.157, 22.749], [10.416, 0.687, 24.142], [7.966, 7.034, 18.11], [6.912, 2.156, 22.754], [5.162, 4.644, 24.519], [5.168, 7.085, 24.57], [6.327, 1.068, 20.171], [5.168, 9.894, 24.515], [9.09, 0.593, 19.785], [5.994, 6.601, 17.512], [8.601, 3.361, 20.852], [3.108, 10.105, 20.317], [2.035, 5.793, 19.58], [0.42, 5.686, 18.453], [10.414, 4.684, 22.562], [10.411, 7.408, 22.757], [10.422, 9.936, 22.558], [8.937, 5.257, 17.982], [1.669, 9.891, 24.513], [6.737, 4.77, 20.504], [3.414, 4.685, 22.563], [3.275, 4.505, 20.406], [10.414, 2.159, 22.756], [5.09, 4.663, 17.052], [1.618, 8.745, 20.891], [3.415, 7.406, 22.759], [8.662, 4.644, 24.518], [9.988, 7.372, 18.912], [6.919, 7.404, 22.751], [10.355, 2.253, 20.428], [8.595, 0.125, 17.578], [3.881, 3.905, 18.596], [1.669, 1.832, 24.565], [3.417, 0.686, 24.14], [7.099, 9.869, 20.471], [8.661, 7.088, 24.577], [10.319, 9.645, 17.826], [4.885, 5.805, 20.482], [8.77, 8.782, 20.97], [3.421, 9.93, 22.558], [6.915, 5.938, 24.146], [8.663, 3.274, 23.044], [5.184, 3.347, 20.844], [7.201, 1.677, 17.778], [3.372, 8.942, 18.811], [10.495, 3.437, 18.782], [6.914, 0.689, 24.145], [8.664, 8.524, 23.042], [5.035, 2.699, 16.735], [1.662, 4.64, 24.518], [8.669, 9.897, 24.51], [5.237, 8.967, 20.833], [8.573, 3.257, 17.679], [1.664, 8.522, 23.042], [7.344, 9.034, 18.567], [1.177, 0.623, 19.978], [0.99, 5.969, 16.562], [5.162, 1.837, 24.572], [5.164, 3.276, 23.044], [5.168, 8.522, 23.043], [1.658, 7.083, 24.571], [6.915, 9.934, 22.561], [10.41, 5.936, 24.147], [5.396, 2.237, 18.912], [1.664, 3.217, 20.931], [1.666, 3.274, 23.042], [3.412, 5.936, 24.149], [6.622, 4.037, 18.578], [8.663, 1.837, 24.571], [6.916, 4.682, 22.563], [10.428, 9.33, 19.902], [7.928, 5.189, 13.47], [8.426, 2.735, 13.099], [4.652, 10.079, 14.175], [10.006, 8.718, 15.026], [5.598, 7.908, 15.023], [3.584, 5.776, 16.402], [1.281, 6.005, 12.358], [7.29, 6.558, 19.867], [1.889, 1.795, 17.53], [6.472, 1.469, 15.095], [3.75, 1.159, 19.188], [9.636, 1.745, 16.913], [7.923, 9.856, 15.877], [5.094, 4.484, 12.559], [2.036, 3.666, 15.668], [4.88, 7.523, 19.229], [1.56, 2.381, 13.554], [4.039, 1.838, 12.973]]}, "structure_after_r2SCAN": {"cell_angstrom": [10.5, 10.5, 30.0], "elements": "Si O O O O Si Si O O O Si O Si O O Si Si O Si Si O O O O O O O Si O O Si O O O O O O O Si O Si Si O O Si O Si O O O O Si O O O O Si O O O Si O O Si O O Si O O Si Si Si O Hf Hf O O O O O O O O Hf O Hf O O O O O Hf O Hf O Hf O O O O O Hf Hf O O Hf Hf O O O O O Hf Hf O O O O Hf Hf O O O O Hf Hf O O O O Hf Hf O O Hf Hf O Hf Hf O O O Hf O O O Ba Ba O Y O Ba Ba O O O Ba O Y Ba O", "tags": "00000101101101110010101010110010110000110110010101101101111000011010010022122212111111222121212112212111221211122211112212211211122222211221221111111111111111111", "positions_angstrom": [[2.89, 8.423, 5.999], [7.888, 6.806, 6.347], [8.286, 2.009, 7.325], [9.665, 8.575, 5.851], [4.387, 8.602, 5.423], [7.437, 5.255, 14.899], [6.776, 9.222, 8.88], [4.225, 3.414, 9.994], [10.366, 4.646, 13.075], [8.072, 8.752, 8.016], [9.204, 1.26, 12.613], [8.892, 4.412, 10.945], [1.938, 3.24, 7.066], [7.866, 0.435, 12.18], [5.791, 5.188, 14.921], [8.271, 5.588, 10.028], [1.843, 8.073, 8.54], [3.144, 2.26, 6.586], [6.693, 7.098, 11.019], [1.388, 6.0, 6.54], [7.186, 0.043, 9.686], [4.971, 0.527, 5.833], [0.609, 10.095, 10.662], [1.742, 9.541, 5.641], [6.616, 5.593, 10.248], [8.966, 5.626, 8.535], [8.379, 7.038, 10.846], [2.124, 5.336, 15.598], [0.643, 9.047, 7.998], [0.4, 2.81, 6.761], [0.505, 1.137, 10.264], [2.182, 4.626, 6.303], [2.846, 9.99, 12.028], [7.964, 6.66, 15.497], [7.006, 9.18, 5.588], [5.868, 2.868, 6.278], [1.496, 6.551, 8.072], [10.315, 5.756, 6.243], [1.655, 9.114, 11.406], [6.181, 8.173, 9.928], [8.16, 8.385, 6.422], [6.674, 0.604, 11.105], [6.31, 2.163, 10.765], [10.125, 0.452, 6.371], [8.85, 5.644, 6.912], [1.977, 1.826, 10.47], [0.329, 9.528, 6.461], [2.114, 8.106, 10.138], [4.987, 1.571, 8.337], [7.89, 3.888, 15.624], [0.96, 8.153, 12.477], [9.874, 1.693, 7.343], [10.043, 1.848, 11.332], [5.369, 10.396, 11.665], [2.157, 7.042, 5.563], [5.907, 7.106, 12.378], [4.14, 0.258, 12.718], [2.27, 4.369, 11.244], [10.167, 0.53, 13.615], [5.635, 9.435, 7.753], [4.702, 1.822, 6.744], [6.578, 3.609, 8.639], [3.113, 8.473, 7.616], [8.922, 4.207, 12.588], [2.388, 5.757, 14.018], [1.97, 3.516, 8.65], [2.596, 3.294, 10.108], [10.328, 1.296, 8.827], [8.047, 4.34, 6.447], [5.531, 2.658, 9.429], [7.188, 3.207, 7.169], [5.518, 9.542, 6.14], [3.195, 2.027, 22.403], [10.194, 0.557, 23.796], [7.782, 6.964, 17.942], [6.69, 2.026, 22.408], [4.939, 4.514, 24.173], [4.945, 6.955, 24.224], [6.218, 0.798, 19.788], [4.946, 9.764, 24.169], [9.09, 0.651, 19.343], [5.812, 6.56, 17.424], [8.401, 3.274, 20.481], [2.924, 9.991, 19.975], [2.009, 5.737, 19.196], [0.269, 5.663, 18.166], [10.191, 4.554, 22.216], [10.189, 7.278, 22.411], [10.2, 9.806, 22.212], [8.833, 5.226, 17.663], [1.447, 9.761, 24.167], [6.538, 4.742, 20.197], [3.192, 4.555, 22.217], [3.15, 4.325, 20.097], [10.192, 2.029, 22.41], [4.978, 4.572, 16.847], [1.442, 8.594, 20.537], [3.192, 7.276, 22.413], [8.44, 4.514, 24.171], [9.892, 7.33, 18.672], [6.697, 7.274, 22.404], [10.174, 2.222, 20.13], [8.482, 0.095, 17.284], [3.742, 3.758, 18.275], [1.446, 1.702, 24.219], [3.195, 0.556, 23.794], [6.705, 9.51, 20.105], [8.438, 6.958, 24.231], [10.219, 9.617, 17.494], [4.73, 5.698, 20.098], [8.541, 8.784, 20.614], [3.198, 9.8, 22.212], [6.693, 5.808, 23.8], [8.441, 3.144, 22.698], [4.994, 3.189, 20.504], [7.087, 1.625, 17.486], [2.992, 8.988, 18.324], [10.384, 3.432, 18.484], [6.691, 0.559, 23.798], [8.442, 8.394, 22.696], [4.954, 2.659, 16.407], [1.44, 4.51, 24.172], [8.446, 9.767, 24.164], [4.842, 8.708, 20.377], [8.469, 3.217, 17.452], [1.442, 8.392, 22.695], [7.316, 8.982, 18.193], [1.084, 0.546, 19.746], [0.853, 6.121, 16.29], [4.94, 1.707, 24.226], [4.942, 3.146, 22.698], [4.945, 8.392, 22.697], [1.436, 6.953, 24.225], [6.693, 9.804, 22.215], [10.188, 5.806, 23.801], [5.291, 2.092, 18.618], [1.505, 3.156, 20.589], [1.443, 3.144, 22.696], [3.19, 5.806, 23.803], [6.481, 3.966, 18.282], [8.44, 1.707, 24.225], [6.694, 4.552, 22.216], [10.264, 9.298, 19.621], [7.755, 5.1, 13.261], [8.548, 2.697, 13.079], [4.495, 10.161, 14.15], [10.0, 8.565, 14.984], [5.671, 8.08, 15.031], [3.447, 5.858, 16.401], [1.276, 6.016, 12.282], [7.352, 6.447, 19.734], [1.694, 1.62, 17.331], [6.468, 1.502, 14.859], [3.653, 1.036, 18.866], [9.487, 1.75, 16.57], [7.833, 9.852, 15.546], [4.953, 4.578, 12.542], [1.933, 3.738, 15.683], [3.993, 7.185, 18.695], [1.57, 2.483, 13.568], [3.956, 1.864, 12.786]]}, "run_times": ["melt and quench of 2 cells with the learned potential PET-MAD, 64 runs (161 atoms): 1,936 to 6,638 s each on 4 vCPUs (AMD EPYC, Intel Xeon).", "r²SCAN relaxation, 128 runs (161 atoms): 107 to 960 s each on 16 vCPUs (AMD EPYC, Intel Xeon).", "HSE06 single point, 4 runs (161 atoms): 423 to 945 s each on 16 vCPUs (AMD EPYC, Intel Xeon)."]}